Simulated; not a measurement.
{"formula": "CrZrTe4", "space_group": "P2/m", "property": "electric field gradients and quadrupole couplings", "method": {"name": "r²SCAN+rVV10", "program": "dft", "known_error": "In our tests on 74 crystals, none a known magnet or with a U, 83 quadrupole couplings lay typically 10% from the measured ones, but small ones can be far off, and in four salts with nearly degenerate d orbitals Fe's Mössbauer splittings were mostly 1.6 to 3 times too large."}, "notes": ["The gradients are for atoms at rest. Vzz is the tensor's principal value of largest size. A coupling is the size of eQVzz/h, for the isotope's tabulated quadrupole moment Q (Stone, IAEA, INDC(NDS)-0833, 2021). A site's number counts its element's sites in the structure's order.", "Spin–orbit coupling is left out, which can move the gradients at and beside Te. In our tests it moved some heavy elements' by next to nothing, and Bi's in Bi₂Se₃ by over half.", "The gradients are those of the magnetic state, whose order, uneven filling of the orbitals or slight distortion can give a site a gradient or an asymmetry that the structure's symmetry forbids. Where it makes a site's atoms differ, the largest is given. An NQR line leaves out the hyperfine field of that order, which would split it.", "The remaining notes are on the crystal's structure and ground state.", "r²SCAN+rVV10 can give a metal moments that are too large, or that the real one lacks, and can choose the wrong order."], "caution": "Some of these results are doubtful; see the notes after them.", "values": {"sites": {"Cr": {"Vzz_1e21_V_per_m2": 1.9, "asymmetry": 0.5, "Vzz_axis": "along a", "isotope": "53Cr", "quadrupole_coupling_size_MHz": 6.9, "highest_NQR_line_MHz": 3.59}, "Zr": {"Vzz_1e21_V_per_m2": -3.71, "asymmetry": 0.36, "isotope": "91Zr", "quadrupole_coupling_size_MHz": 15.8, "highest_NQR_line_MHz": 4.62}, "Te1": {"Vzz_1e21_V_per_m2": 14.3, "asymmetry": 0.39}, "Te2": {"Vzz_1e21_V_per_m2": -12.7, "asymmetry": 0.18}}}, "structure": {"cell": {"a": 6.659, "b": 3.919, "c": 6.566, "beta": 90.61}, "sites": [["Cr", "1a", 0, 0, 0], ["Zr", "1e", 0.5, 0.5, 0], ["Te", "2m", 0.3197, 0, 0.7323], ["Te", "2n", 0.1509, 0.5, 0.2501]], "relaxed_in": "r²SCAN+rVV10", "starting_structure": "a calculated one, made by putting other elements into a structure from the Materials Project or the Crystallography Open Database and relaxing it with the learned potential PET-OMat"}, "ground_state": {"method": "r²SCAN+rVV10", "program": "dft", "energy_above_hull_meV_per_atom": 51, "magnetic_order": "ferromagnetic", "kind_of_order_is_decided_in_this_method": false}, "notes_on_the_results": {"notes": ["By Löwdin's projections, Cr's d orbitals hold 4.91 electrons, and dxy + dx²−y² − (dxz + dyz)/2 − dz² is +0.02, with z along the axis of Vzz. These counts move charge from anions to cations, so they compare only between sites with like neighbours, and to about 0.03 electron. A positive imbalance makes Vzz more positive, but uneven p orbitals, which aren't counted, often outweigh it.", "At Zr, Te1 and Te2, a coarser mesh of k-points may change the gradient by up to a quarter, or by 0.04 × 10²¹ V/m² where it is small.", "The remaining notes are on the crystal's structure and ground state.", "The magnetic order is undecided, since the lowest states are too close to rank with confidence."]}, "run_times": {"this_property": ["r²SCAN+rVV10 single point with electric field gradients, 2 runs (6 atoms, spin-polarised): 43 s (1,078 k-points) and 1.8 min (2,268 k-points) on 16 vCPUs (AMD EPYC).", "r²SCAN+rVV10 single point (6 atoms, 512 k-points, spin-polarised): 37 s on 16 vCPUs (AMD EPYC).", "Together these used 50 vCPU-minutes."]}}